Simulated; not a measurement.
{"formula": "C20H26N4O6S2", "space_group": "P-1", "property": "orbital make-up of the electronic states", "method": {"name": "r²SCAN+rVV10, with Löwdin's projections of the states", "program": "our DFT code", "known_error": "In our tests on 61 crystals, our DFT code and VASP agreed within 0.05 eV on a centre and 1 point on a share nine times in ten, but another choice of orbitals often changes a share by 10 to 60% of itself, and typically moves a centre by 0.1 eV, or by 0.3 for an early metal's d and 0.7 for a metal's p."}, "notes": ["Our DFT code projects the states on free atoms' orbitals, made orthogonal by Löwdin's method, and our own script averages over energy, so counts and shares are approximate.", "A shell's centre is the mean energy of the middle 80% of its filled states, over all its element's atoms, and its marks are the means around their 10% and 90% points. Its count includes its share of the bonds, so a formally empty shell has one too.", "Energies are from the valence-band top, and states are counted down to −12 eV. A shell may have gaps between its marks, so its centre is a mean and needn't be a level. Weight in a distant band can pull a mark far out, and the centre too.", "The shares of the highest filled and the lowest empty state are means over any states that are degenerate with them. Those within 0.3 eV can differ, since a flatter band nearby can outweigh that state.", "The rest of the states lies in shells that aren't named, such as most elements' outer s, or in no orbital, as between the atoms.", "The remaining notes are on the crystal's structure and ground state.", "In a crystal of molecules, the gap in r²SCAN+rVV10 was typically 35 to 45% narrower than by G₀W₀ in our tests."], "caution": "Some of these results are doubtful; see the notes after them.", "values": {"filled_shells": {"C 2p": {"electrons_per_atom": 2.8, "centre_eV": -5.14, "lower_mark_eV": -9.3, "upper_mark_eV": -1.2}, "H 1s": {"electrons_per_atom": 0.6, "centre_eV": -6.01, "lower_mark_eV": -10.0, "upper_mark_eV": -3.2}, "O 2p": {"electrons_per_atom": 4.7, "centre_eV": -3.78, "lower_mark_eV": -7.9, "upper_mark_eV": -0.8}, "N 2p": {"electrons_per_atom": 3.3, "centre_eV": -5.31, "lower_mark_eV": -10.4, "upper_mark_eV": -0.9}, "S 3p": {"electrons_per_atom": 2.7, "centre_eV": -4.56, "lower_mark_eV": -6.5, "upper_mark_eV": -0.5}}, "shares_within_0.3_eV_of_the_valence_band_top_percent": {"C 2p": 48, "N 2p": 28, "O 2p": 19, "S 3p": 3, "the rest": 2}, "shares_within_0.3_eV_of_the_conduction_band_bottom_percent": {"C 2p": 56, "N 2p": 28, "O 2p": 12, "the rest": 3}, "shares_of_the_highest_filled_state_percent": {"N 2p": 58, "C 2p": 33, "O 2p": 7, "the rest": 1}, "shares_of_the_lowest_empty_state_percent": {"C 2p": 58, "N 2p": 26, "O 2p": 13, "the rest": 3}}, "structure": {"cell": {"a": 7.679, "b": 8.343, "c": 8.891, "alpha": 77.29, "beta": 85.46, "gamma": 84.13}, "sites": [["C", "2i", 0.0373, 0.2569, 0.434], ["C", "2i", 0.0289, 0.5656, 0.0293], ["C", "2i", 0.2015, 0.9436, 0.8856], ["C", "2i", 0.2753, 0.0683, 0.1044], ["C", "2i", 0.2786, 0.0682, 0.9467], ["C", "2i", 0.3028, 0.6292, 0.5764], ["C", "2i", 0.3609, 0.181, 0.1574], ["C", "2i", 0.369, 0.1891, 0.8408], ["C", "2i", 0.4514, 0.2975, 0.0518], ["C", "2i", 0.4548, 0.3029, 0.8951], ["H", "2i", 0.0179, 0.2297, 0.3224], ["H", "2i", 0.0249, 0.556, 0.154], ["H", "2i", 0.0678, 0.3846, 0.421], ["H", "2i", 0.1382, 0.1709, 0.4938], ["H", "2i", 0.1485, 0.7946, 0.1058], ["H", "2i", 0.205, 0.9787, 0.1872], ["H", "2i", 0.2595, 0.5058, 0.5907], ["H", "2i", 0.2927, 0.6681, 0.6864], ["H", "2i", 0.3112, 0.1022, 0.6774], ["H", "2i", 0.3599, 0.1769, 0.28], ["H", "2i", 0.4352, 0.6357, 0.5231], ["H", "2i", 0.5235, 0.3828, 0.0928], ["H", "2i", 0.5299, 0.3886, 0.8119], ["O", "2i", 0.1467, 0.6996, 0.311], ["O", "2i", 0.1966, 0.954, 0.7436], ["O", "2i", 0.3796, 0.1949, 0.6885], ["N", "2i", 0.0838, 0.6908, 0.9304], ["N", "2i", 0.1392, 0.8122, 0.988], ["S", "2i", 0.1623, 0.7738, 0.4502]], "relaxed_in": "r²SCAN+rVV10", "starting_structure": "a measured one from the Crystallography Open Database"}, "ground_state": {"method": "r²SCAN+rVV10", "program": "our DFT code", "energy_above_hull_meV_per_atom": 238, "magnetic_order": "none"}, "notes_on_the_results": {"notes": ["What a shell has below the lowest energy that is counted, as in the 2s bands of N, O and F, is left out, so its count can be short. That limit may run through a band here, so the marks and centres of H 1s and N 2p may depend on it.", "The remaining notes are on the crystal's structure and ground state.", "Its volume ends 7% smaller than in the measured structure from which it began. The calculation leaves out thermal and zero-point expansion."]}, "run_times": {"this_property": ["Our DFT code, r²SCAN+rVV10 single point with density of states (58 atoms, 36 k-points, 392-point k-mesh for the density of states): 1.8 min on 16 vCPUs (AMD EPYC)."]}}